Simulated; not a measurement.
{"material": "amorphous Zr₅₅Hf₂₁Ba₁₇Sc₇ oxide", "nominal_atomic_percent": {"Ba": 6.08, "Hf": 7.51, "O": 64.22, "Sc": 2.5, "Zr": 19.68}, "how_its_cells_were_made": "The learned potential PET-MAD-S 1.6 cooled 6 melts of about 100 atoms (starting temperature 3600 to 4400 K) at 79 to 98 K/ps, with its pressure corrected to DFT's, to 45% of their starting temperature, and then to 300 K in a few ps. VASP, in r²SCAN+rVV10 without spin, then relaxed each glass's atoms and volume at 0 K. Springs kept the hot anions from pairing. So fast a quench leaves more disorder than a real glass has, and the composition may really crystallise or unmix.", "cell": "Number 3 of 6. One cell's values scatter about the glass's.", "atoms_in_the_cell": {"Ba": 6, "Hf": 7, "O": 64, "Sc": 4, "Zr": 19}, "structure": {"method": "A learned potential's quench, last relaxed in r²SCAN+rVV10 by our DFT code.", "cubic_cell_side_angstrom": 11.198, "positions_angstrom": {"Ba": [[0.15, 4.81, 4.06], [2.04, 4.83, 0.53], [10.36, 10.02, 7.48], [5.69, 6.86, 1.38], [8.98, 1.67, 4.76], [1.67, 8.62, 3.38]], "Hf": [[4.33, 6.35, 8.89], [4.16, 6.42, 5.6], [2.86, 8.41, 11.16], [0.7, 1.73, 2.45], [10.15, 1.38, 10.77], [10.16, 6.65, 11.06], [3.63, 3.81, 3.74]], "O": [[4.36, 3.98, 1.78], [5.43, 3.4, 4.77], [10.18, 8.45, 9.65], [10.69, 7.57, 4.06], [10.27, 5.78, 1.69], [9.79, 8.42, 1.17], [0.05, 7.49, 7.1], [2.42, 6.15, 7.66], [2.18, 1.52, 0.91], [5.49, 1.39, 1.25], [6.25, 9.29, 5.68], [0.43, 0.12, 9.95], [4.32, 4.81, 7.2], [6.46, 6.37, 8.51], [1.83, 3.49, 2.82], [10.26, 2.98, 2.41], [3.98, 11.0, 5.68], [5.73, 1.83, 7.37], [4.69, 9.98, 2.7], [6.41, 0.59, 4.73], [6.98, 4.13, 0.36], [7.95, 0.33, 7.12], [9.35, 4.6, 10.69], [0.39, 1.59, 4.45], [7.51, 3.18, 3.09], [8.49, 2.02, 0.51], [4.9, 5.7, 3.8], [0.06, 4.62, 6.8], [1.37, 3.04, 8.41], [2.61, 5.21, 5.0], [0.83, 7.82, 11.04], [4.73, 8.06, 10.17], [6.4, 0.68, 9.98], [3.87, 10.43, 11.09], [2.73, 6.61, 10.07], [9.03, 10.79, 10.65], [8.14, 6.92, 10.79], [3.24, 8.14, 5.25], [8.91, 5.81, 4.7], [5.15, 5.11, 10.29], [6.28, 6.14, 5.87], [4.63, 10.38, 8.02], [10.8, 0.39, 1.32], [1.51, 10.53, 6.19], [6.74, 9.61, 0.26], [7.5, 0.08, 2.64], [7.03, 9.16, 8.72], [3.17, 7.37, 1.53], [2.73, 2.76, 5.65], [7.01, 3.52, 8.7], [3.57, 2.84, 10.2], [2.17, 8.99, 8.65], [3.9, 1.7, 3.41], [7.78, 5.65, 2.45], [7.45, 8.3, 3.18], [1.98, 0.07, 3.17], [0.31, 2.87, 10.71], [8.66, 7.95, 6.71], [0.24, 5.63, 9.76], [7.75, 3.74, 5.86], [1.75, 9.84, 1.03], [9.55, 2.17, 8.93], [4.57, 7.7, 7.31], [9.11, 5.33, 8.23]], "Sc": [[1.92, 1.76, 10.06], [8.24, 8.88, 10.29], [5.93, 1.87, 3.29], [7.57, 1.59, 8.62]], "Zr": [[5.38, 9.99, 9.85], [11.13, 9.77, 0.16], [10.63, 3.95, 8.87], [7.44, 5.15, 9.8], [6.73, 7.85, 7.11], [6.05, 3.71, 6.88], [3.16, 9.45, 6.84], [3.48, 0.19, 1.72], [6.38, 9.88, 3.68], [5.13, 3.22, 0.14], [2.14, 4.21, 6.96], [9.74, 6.3, 6.57], [9.18, 7.27, 2.92], [7.33, 0.34, 0.68], [7.01, 4.94, 4.25], [1.11, 7.29, 8.79], [2.34, 0.85, 5.03], [5.94, 11.2, 6.58], [8.73, 3.99, 1.49]]}}, "density": {"method": "The volume that VASP's r²SCAN+rVV10 gave after the learned potential's quench.", "known_error": "It was 4% from the measured density (root mean square) in 45 oxide glasses and dense films.", "g_per_cm3": 5.93}, "thermal_conductivity": {"method": "Calculated by the harmonic theory of Allen and Feldman, in r²SCAN+rVV10 without spin, by our plane-wave PAW DFT code. That relaxed the cell's atoms again at its volume, to 0.003 eV/Å, and found its force constants by perturbation theory, at 500 eV and Γ. They were interpolated to 4×4×4 wavevectors, with the long-ranged forces of the Born charges. A mode's diffusivity sums its couplings to the others by the heat flux, and we gave that sum's delta function a Gaussian's standard deviation of 1.1 meV, which is four spacings of the lower half of the modes. The modes have Bose–Einstein statistics, and the structure is frozen at every temperature. Anharmonicity, the long free paths of sound waves, any electrons' heat and a film's interfaces are left out.", "known_error": "It usually reads low, and it failed its check on films. For about 55 bulk oxide glasses at room temperature, it gave a median 0.8 of the measured value, and 0.65 to 1.1 for eight in ten. About a quarter of those were measured as diffusivities, which we multiplied by our own heat capacities. For 19 oxide and nitride films the median was 0.8 too, but that range was 0.5 to 1.6, and it predicted the changes between one laboratory's films no better than assuming none. In–Zn and In–Ga–Zn oxides read 0.45 to 0.75, and no oxide of Hf or Zr could be checked. Other temperatures are nearly unchecked, and the cold values can be much lower still, as Si₃N₄'s was at 100 K.", "cautions": ["Some of these results are doubtful; see the notes after them."], "at_300_k_w_per_m_k": 0.814, "along_x_y_and_z_at_300_k_w_per_m_k": [0.843, 0.81, 0.789], "by_temperature_w_per_m_k": {"100 K": 0.403, "150 K": 0.562, "200 K": 0.677, "250 K": 0.758, "300 K": 0.814, "400 K": 0.884, "500 K": 0.921, "600 K": 0.944}, "notes_on_the_results": {"cautions": ["In this cell, some interpolated modes away from Γ are imaginary, and are left out."]}}, "dielectric_response": {"method": "Perturbation theory in r²SCAN+rVV10 by our DFT code, on a shifted 2×2×2 mesh, with the ions' part from the harmonic modes at Γ. One soft mode can dominate that part in a cell.", "known_error": "These weren't themselves checked against measurements. In 356 oxide cells both constants were a median 2% above those of a method in VASP, whose static constant erred by about 25% against measured oxides. That one was 1.6 to 1.8 times too high for five of nine films with much La or Zr, and only 0.4 to 0.6 of the four highest measured constants, those of Nb₂O₅, SrTa₂O₆, LaLuO₃ and a bismuth borate.", "electronic_dielectric_constant": 4.21, "static_dielectric_constant": 21.5, "mean_born_charges_e": {"Ba": 2.81, "Hf": 4.7, "O": -2.52, "Sc": 3.71, "Zr": 5.08}}, "run_times": ["r²SCAN+rVV10 relaxation, perturbation theory with a field and Allen–Feldman sums in our DFT code (100 atoms): 685 s on 16 vCPUs (AMD EPYC)."]}